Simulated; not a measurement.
{"formula": "BaRuO3", "space_group": "P6_3/mmc", "property": "surface energy and work function", "of": {"face": "(1 0 -1 1)", "terminations": ["BaO, with Ru at 0.39 Å beneath it as cut", "Ba2O6, with Ru at 0.32 Å beneath it as cut"]}, "method": {"name": "r²SCAN on a slab", "program": "dft", "known_error": "In our r²SCAN tests on four faces of Fe and Ni, work functions were 0.25 to 1.0 eV too low, and Fe's mean surface energy matched measurement; other magnets' are untested."}, "notes": ["Those differ slightly, which adds to the error of any difference between the runs, and can by itself fail a check.", "The surface stress is rough: in our test on one face of a metal, it went from 0.8 to 1.9 N/m with the mesh and the thickness.", "The moments are sizes, for each element's outermost atoms, however deep those lie. Each is within a sphere whose radius is about 0.4 of its atom's shortest bond, so a change in that bond at the face changes the value by that alone.", "The cut breaks 25.6 Ba–O (2.88 to 2.94 Å) and 5.8 Ru–O (1.99 to 2.00 Å) bonds per nm², for the two new faces together.", "The slab's two sides differ, so its energy and stress are their means, and any pair of numbers is in the order of the terminations.", "The slab is bare and stoichiometric. A learned potential (PET-OMat) chose its cut and starting positions, from which r²SCAN relaxed it, with its middle held. A reconstruction may have been missed, and no other thickness was tried.", "The remaining notes are on the crystal's structure and ground state.", "The measured crystal that matches it was made under high pressure, and may be only metastable at normal pressure.", "Without a U, r²SCAN can turn an insulating oxide or halide with moments into a metal.", "r²SCAN can give a metal moments that are too large, or that the real one lacks, and can choose the wrong order."], "caution": "Some of these results are doubtful; see the notes after them.", "structure": {"cell": {"a": 5.744, "c": 14.124}, "sites": [["Ba", "2b", 0, 0, 0.25], ["Ba", "4f", "1/3", "2/3", 0.0906], ["Ru", "2a", 0, 0, 0], ["Ru", "4f", "1/3", "2/3", 0.6564], ["O", "6h", 0.5148, 0.0296, 0.25], ["O", "12k", 0.1645, 0.329, 0.5801]], "relaxed_in": "r²SCAN", "starting_structure": "a measured one from the Crystallography Open Database", "slab": {"atoms": 90, "thickness_A": 14.1, "surface_cell": {"a": 5.74, "b": 15.25, "gamma": 79.1}}}, "values": {"mean_surface_energy_J_per_m2": 1.02, "work_function_eV": [2.65, 3.75], "mean_tensile_surface_stress_averaged_over_directions_N_per_m": 0.4, "outer_atoms_move_out_from_slab_middle_A": [{"O": -0.11, "Ba": -0.22}, {"O": {"least": -0.14, "greatest": 0.01}, "Ba": -0.04}], "moment_within_spheres_of_topmost_atoms_μB": [{"Ru": 0.67}, {"Ru": 0.72}], "their_moment_within_spheres_in_the_crystal_μB": [{"Ru": 1.15}, {"Ru": 1.1}]}, "ground_state": {"method": "r²SCAN", "program": "dft", "energy_above_hull_meV_per_atom": 0, "magnetic_order": "ferromagnetic"}, "notes_on_the_results": {"notes": ["The slab was started in the crystal's magnetic order, and no other was tried, but the spins of some Ru atoms near a face turned over.", "Another cut of this face gives 1.08 J/m², as the mean of its two sides.", "The remaining notes are on the crystal's structure and ground state.", "The Ru ions lie on a symmetry axis and, by a rough count from the net moment, may have their d level partly filled, and no run started from a Jahn–Teller distortion that alternates from ion to ion. So r²SCAN could have missed a gap that needs such a distortion, or an order of the orbitals or charges.", "The ground state leaves out spin–orbit coupling, which is strong on Ru, and can change or remove the moments, and with them the order and any gap."]}, "run_times": {"this_property": ["The learned potential PET-OMat, first guess at the structure, which DFT may not use (30 atoms): 14 s on 4 vCPUs (AMD EPYC).", "The learned potential PET-OMat, screening and relaxations of candidate slabs, 4 runs: from 1.9 min (at most 96 atoms, 1 face) to 6.3 min (at most 159 atoms, 7 faces) on 16 vCPUs (AMD EPYC), summing to 14 min.", "r²SCAN relaxation in a fixed cell, with its SCF unconverged (90 atoms, 21 k-points, spin-polarised, cell with vacuum): 2.1 h on 16 vCPUs (AMD EPYC).", "r²SCAN relaxation in a fixed cell (90 atoms, 21 k-points, spin-polarised, cell with vacuum, 7 steps): 3.9 h on 32 vCPUs (Intel Xeon).", "r²SCAN relaxation in a fixed cell (60 atoms, 28 k-points, spin-polarised, cell with vacuum, 12 steps): 39 min on 16 vCPUs (AMD EPYC).", "r²SCAN single point (90 atoms, 40 k-points, spin-polarised, cell with vacuum): 12 min on 16 vCPUs (AMD EPYC).", "r²SCAN single point, 6 runs (spin-polarised): from 45 s (30 atoms, 500 k-points) to 4.3 min (30 atoms, 560 k-points) on 16 vCPUs (AMD EPYC), summing to 16 min.", "r²SCAN single point, 2 runs (90 atoms, 40 k-points, spin-polarised, cell with vacuum): 6.3 to 9.2 min each on 32 vCPUs (AMD EPYC).", "r²SCAN relaxation in a fixed cell, 3 runs (spin-polarised, cell with vacuum, 7 steps): from 65 s (30 atoms, 49 k-points) to 11 min (90 atoms, 21 k-points) on 16 vCPUs (AMD EPYC), summing to 22 min.", "Together these used 193 vCPU-hours.", "These runs were for 5 cuts of its faces together."]}}